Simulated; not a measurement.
{"formula": "Bi2MgHfO6", "space_group": "P2_1/c", "property": "core-level shift in X-ray photoemission", "of": {"line": "Bi 4f", "reference": "bismuth, in space group 166"}, "method": {"name": "r²SCAN without spin–orbit coupling, with a core electron taken out of one atom in a supercell of 80 atoms, and the valence electrons relaxed (ΔSCF). Our own script subtracts the reference crystal's result", "program": "VASP 6.6.1, with our DFT code and pydefect 0.10.1 for a charged supercell's images", "known_error": "In our tests on 16 lines of oxides with a gap, 11 shifts were 0.4 to 1.5 eV above the measured ones, by 1.1 on average, and the others, which were Ti's and those of the narrow-gap Bi₂O₂Se, were up to 0.8 below them."}, "notes": ["The hole leaves the supercell charged. The screening part includes a correction of +0.36 eV for its periodic images, with the electrons' permittivity of 5.5 to 5.8 that our DFT code gives in r²SCAN.", "Counted from the valence band's top, as the known error's measurements of such crystals are too, a shift tells as much of that top as of the atom's charge. Counted from the Fermi level, as most spectra are, the line would lie higher by up to that top's real distance from the conduction band. The top is r²SCAN's, whose error differs between kinds of state, so a small shift between two crystals with unlike tops may be the functional's.", "A positive shift is a higher binding energy than the reference's. The initial-state part is from the level's depth in the ground state, and the screening part is positive where the hole is screened less well than in the reference. Satellites, vibrations and surfaces are left out.", "The level's depth is from the crystal's own cell, and the screening part from two runs of the supercell with the same settings, with the hole and without. There the hole's atom is a species of its own, and the others may have softer PAW files.", "The reference was calculated at its measured structure.", "The remaining notes are on the crystal's structure and ground state.", "With spin–orbit coupling a gap in r²SCAN is usually too narrow, so it needn't be nearer the real one than the gap without."], "caution": "Some of these results are doubtful; see the notes after them.", "structure": {"cell": {"a": 5.535, "b": 5.847, "c": 9.692, "beta": 124.5}, "sites": [["Bi", "4e", 0.241, 0.0409, 0.7506], ["Mg", "2a", 0, 0, 0], ["Hf", "2d", 0.5, 0, 0.5], ["O", "4e", 0.1339, 0.1878, 0.4473], ["O", "4e", 0.2653, 0.6951, 0.4455], ["O", "4e", 0.3642, 0.0343, 0.2507]], "relaxed_in": "r²SCAN", "starting_structure": "a calculated one from the Alexandria database"}, "values": {"binding_energy_from_the_valence_band_top_eV": 157.35, "binding_energy_shift_eV": 0.35, "initial_state_part_eV": -0.85, "screening_part_eV": 1.2, "counted_from": "the valence band's top", "reference_counted_from": "the Fermi level"}, "ground_state": {"method": "r²SCAN", "program": "our DFT code", "energy_above_hull_meV_per_atom": 48, "magnetic_order": "none"}, "notes_on_the_results": {"notes": ["In the supercell of the reference, bismuth, the hole raises the Fermi level by 0.3 eV, so these energies may all be too low by up to that much.", "The remaining notes are on the crystal's structure and ground state.", "Without spin–orbit coupling, a wide gap in r²SCAN of an oxide of Bi is typically within about 10% of the measured edge of absorption."]}, "run_times": {"this_property": ["Our DFT code, r²SCAN DFPT permittivity and Born charges with their ground state (20 atoms, 36 k-points, further k-points of its own for the field's response): 15 s on 16 vCPUs (AMD EPYC).", "pydefect, image-charge correction: 2 s on 4 vCPUs (AMD EPYC).", "Its runs, timed or not, include those on its reference."]}}